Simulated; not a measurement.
{"series": "one dangling bond's passivants (at H160, a dangling bond on Ga, backed by three N) in a stack of Si₃N₄ on the polar faces of GaN, by the passivant", "what_changes": "the passivant", "about": "These values are gathered from the members' own records, and the series may have further members that aren't given here. A pair of members is compared in the methods that have both. The methods disagree on it if two put it in opposite orders, each by more than any stated margin, and it's otherwise too close to tell if one is within that margin. Signs are counted likewise. A percentage is null where the mean size is within the margin. Agreement between methods doesn't show that they're right.", "quantities": [{"quantity": "the binding energy against the free atoms or radicals, in eV, with the Fermi level at mid-gap in GaN", "methods_and_checks": ["Plane-wave PAW DFT, with waves that fade out about a cutoff of 510 eV and end at 561, the one k-point (¼, ¼, ¼) and 0.01 eV of Gaussian smearing. The meta-GGA r²SCAN and the screened hybrid HSE06 each relaxed all the atoms, at a fixed lattice. The learned potential PET-MAD proposed the forms. Each defect is in its lowest held charge, and a group such as OH is whole unless a note says otherwise. A layer's band edges are calculated apart, in the same functional on a k-mesh, and lined up by the potential at its inner atoms. They are the bulk material's, and lack a thin layer's confinement, though a monolayer's are those of the lone sheet. A crystal's have r²SCAN's shift from spin–orbit coupling, which nothing else has, and a glass's lie in the tails of its bands. Against 10 measured activation energies of H₂'s reaction with dangling bonds and of the H's loss, with zero-point terms, HSE06 was 0.35 eV off on average (16% of their size). That missed our marks, but beat predicting no change between like cases. The others' mean misses were: HISS 0.36 eV (17%), r²SCAN 0.39 eV (18%). At the Si and Ge of a channel, its barriers counted from H₂ in the gas were on average 0.33 eV too low (21%), and its energies to free an H atom 0.48 eV too high (18%). Some of the measured barriers count from H₂ dissolved in the oxide, which could move that first error by 0.1 eV (6%) either way. Those are all in Si, SiGe, SiC or SiO₂, and no other material's, passivant's or step's energy was checked. r²SCAN's anharmonic X–H stretches were on average 2.6% from 12 measured ones, some of them on free surfaces. That failed our check, as it did no better between like cases than predicting no change. Against 10 measured levels of dangling bonds at Si and SiC under SiO₂, HSE06 was 0.58 eV off on average (28% of the gap). That failed our check, as it did no better between like cases than predicting no change. On Si its +1/0 levels were on average 0.31 eV too low (28%), and its 0/−1 levels 0.13 eV too high (12%). On SiC those of a C adatom over a second-layer C, which may not be the measured centre, were 2.01 eV too high (62%). On the hollow site, which was tried afterwards, its +1/0 level was 0.43 eV too low (13%), and its 0/−1 level 0.92 eV too high (28%). Against 46 measured levels of main-group defects in bulk crystals, placed in the middle of such stacks' channels, HSE06 gave a value for 43, and was 0.13 eV off on average (7% of the gap). That missed our marks, but beat predicting no change between like cases. Against 24 measured levels of transition metals placed likewise, HSE06 was 0.18 eV off on average (13% of the gap). That passed our check. Against 9 measured levels in insulators, which are less surely assigned, HSE06 gave a value for 7, and was 0.54 eV off on average (8% of the insulator's calculated gap), mostly too low. That missed our marks, but beat predicting no change between like cases. Against 36 measured valence offsets at insulators, HSE06 was 0.73 eV off on average (36% of their size), mostly too low. That missed our marks, but beat predicting no change between like cases. HSE06's isotropic hyperfine couplings were a median of 22% from 9 measured ones. That missed our marks, but beat predicting no change between like cases. For Si₃N₄ on the polar faces of GaN, the HSE06 barrier for holes from amorphous Si₃N₄ into GaN, at its (0001) face, is 0.10 eV (23%) over the median of 4 laboratories' measurements, which span 1.6 eV. For Si₃N₄ on the polar faces of GaN, the HSE06 barrier for holes from GaN into amorphous Si₃N₄, at its (000-1) face, is 0.51 eV (11% of the latter layer's calculated gap) under the median of 2 laboratories' measurements. At the nitride's K centre (a dangling bond on Si with three N behind it), HSE06 had the neutral's spin on that Si, as measured, at 6 of 6 sites, and the measured negative U at 2 of 6 sites (with no value at 1). The mean of its two levels was 1.22 eV too low (27% of the gap). This is no independent check. "], "members": [{"member": "Br", "note": "At mid-gap HSE06 has the charge +1 when bare, and 0 with the passivant. The stack was built round an H atom at this site, so a larger passivant may have less room than one that was there as the insulator grew. In HSE06 the passivant isn't only a cap, as it also bonds to other atoms: in charge +1 and 0, Si201. Such a charge's energies aren't those of one bond. Bare: In HSE06's charge −1 every held start rebonded, so that the defect left the site at which it was made, or spread into the glass. A level to a charge that stayed includes that rearrangement, which needn't be undone when the carrier returns. ", "HSE06": 1.0, "HISS": 1.13, "r²SCAN": 1.37}, {"member": "CH₃", "note": "At mid-gap HSE06 has the charge +1 when bare, and 0 with the passivant. The stack was built round an H atom at this site, so a larger passivant may have less room than one that was there as the insulator grew. Bare: In HSE06's charge −1 every held start rebonded, so that the defect left the site at which it was made, or spread into the glass. A level to a charge that stayed includes that rearrangement, which needn't be undone when the carrier returns. ", "HSE06": 0.46, "HISS": 0.61, "r²SCAN": 0.72}, {"member": "F", "note": "At mid-gap HSE06 has the charge +1 when bare, and 0 with the passivant. The stack was built round an H atom at this site, so a larger passivant may have less room than one that was there as the insulator grew. In HSE06 the passivant isn't only a cap, as it also bonds to other atoms: in charge +2, +1 and 0, Si201. Such a charge's energies aren't those of one bond. Bare: In HSE06's charge −1 every held start rebonded, so that the defect left the site at which it was made, or spread into the glass. A level to a charge that stayed includes that rearrangement, which needn't be undone when the carrier returns. ", "HSE06": 5.08, "HISS": 5.22, "r²SCAN": 5.55}, {"member": "H", "note": "At mid-gap HSE06 has the charge +1 when bare, and 0 with the passivant. At the valence edge the capped site is only metastable, as HSE06 puts it 2.88 eV over the bare defect and a separate proton. The energies given are the capped site's, and no form with the H as a proton beside the bare defect is counted. Bare: In HSE06's charge −1 every held start rebonded, so that the defect left the site at which it was made, or spread into the glass. A level to a charge that stayed includes that rearrangement, which needn't be undone when the carrier returns.", "HSE06": 2.44, "HISS": 2.48, "r²SCAN": 2.75}, {"member": "NH₂", "note": "At mid-gap HSE06 has the charge +1 when bare, and 0 with the passivant. The stack was built round an H atom at this site, so a larger passivant may have less room than one that was there as the insulator grew. In HSE06 the passivant isn't only a cap, as it also bonds to other atoms: in charge 0, Si201. Such a charge's energies aren't those of one bond. Bare: In HSE06's charge −1 every held start rebonded, so that the defect left the site at which it was made, or spread into the glass. A level to a charge that stayed includes that rearrangement, which needn't be undone when the carrier returns.", "HSE06": 3.49, "HISS": 3.63, "r²SCAN": 3.81}, {"member": "O", "note": "At mid-gap HSE06 has the charge +1 when bare, and −1 with the passivant. The stack was built round an H atom at this site, so a larger passivant may have less room than one that was there as the insulator grew. In HSE06 the passivant isn't only a cap, as it also bonds to other atoms: in charge −1, Si201. Such a charge's energies aren't those of one bond. Bare: In HSE06's charge −1 every held start rebonded, so that the defect left the site at which it was made, or spread into the glass. A level to a charge that stayed includes that rearrangement, which needn't be undone when the carrier returns.", "HSE06": 5.4, "HISS": 5.53, "r²SCAN": 6.1}, {"member": "OH", "note": "At mid-gap HSE06 has the charge +1 when bare, and 0 with the passivant. The stack was built round an H atom at this site, so a larger passivant may have less room than one that was there as the insulator grew. In HSE06 the passivant isn't only a cap, as it also bonds to other atoms: in charge 0, Si201. Such a charge's energies aren't those of one bond. Bare: In HSE06's charge −1 every held start rebonded, so that the defect left the site at which it was made, or spread into the glass. A level to a charge that stayed includes that rearrangement, which needn't be undone when the carrier returns.", "HSE06": 4.3, "HISS": 4.42, "r²SCAN": 4.7}, {"member": "S", "note": "At mid-gap HSE06 has the charge +1 when bare, and +1 with the passivant. The stack was built round an H atom at this site, so a larger passivant may have less room than one that was there as the insulator grew. In HSE06 the passivant isn't only a cap, as it also bonds to other atoms: in charge +3, Si201, N261 and N291; in charge +2 and +1, Si201 and N291; in charge 0 and −1, Si201. Such a charge's energies aren't those of one bond. Bare: In HSE06's charge −1 every held start rebonded, so that the defect left the site at which it was made, or spread into the glass. A level to a charge that stayed includes that rearrangement, which needn't be undone when the carrier returns. With the passivant: In charge +2 the atoms ended in different forms in HSE06 and r²SCAN, so part of their difference is one of structure. With the passivant: In HSE06's charge +2 and +1 the defect's rebonding has left Si194 short of a bond, about 5 Å away and 4.1 Å into the amorphous Si₃N₄ from interface 1, the Ga face, (0001), of GaN under Si₃N₄. A carrier on such an atom counts as staying at the defect, but the place given and the model of the images don't follow it there. ", "HSE06": 2.13, "HISS": 2.09, "r²SCAN": 2.33}, {"member": "SH", "note": "At mid-gap HSE06 has the charge +1 when bare, and 0 with the passivant. The stack was built round an H atom at this site, so a larger passivant may have less room than one that was there as the insulator grew. In HSE06 the passivant isn't only a cap, as it also bonds to other atoms: in charge +1 and 0, Si201. Such a charge's energies aren't those of one bond. Bare: In HSE06's charge −1 every held start rebonded, so that the defect left the site at which it was made, or spread into the glass. A level to a charge that stayed includes that rearrangement, which needn't be undone when the carrier returns. With the passivant: In r²SCAN charge 0 lies 0.28 eV lower, by its relaxation alone, once the defect has moved to a site nearby, which isn't counted here. With the passivant: In HSE06's charge +1 and 0 one of the stack's own H atoms has left its bond (N153–H154), which makes another defect. Its energy and levels include that reaction. ", "HSE06": 1.4, "HISS": 1.48, "r²SCAN": 1.76}], "agreement": {"margin": 0.05, "all methods": {"on_each_member's_sign": {"agree": 9, "disagree": 0}, "on_each_pair's_order": {"agree": 36, "disagree": 0}}, "HISS against HSE06": {"on_each_member's_sign": {"agree": 9, "disagree": 0}, "on_each_pair's_order": {"agree": 36, "disagree": 0}, "mean_difference": 0.0989, "mean_absolute_difference_as_percent_of_the_mean_size": 3.8, "mean_absolute_difference_in_changes_between_members_as_percent_of_their_mean_size": 3.0}, "r²SCAN against HSE06": {"on_each_member's_sign": {"agree": 9, "disagree": 0}, "on_each_pair's_order": {"agree": 36, "disagree": 0}, "mean_difference": 0.377, "mean_absolute_difference_as_percent_of_the_mean_size": 13.2, "mean_absolute_difference_in_changes_between_members_as_percent_of_their_mean_size": 7.3}}}, {"quantity": "the energy that passivation takes up, in eV, with atoms exchanged with their elements and the Fermi level at mid-gap in GaN", "methods_and_checks": ["Plane-wave PAW DFT, with waves that fade out about a cutoff of 510 eV and end at 561, the one k-point (¼, ¼, ¼) and 0.01 eV of Gaussian smearing. The meta-GGA r²SCAN and the screened hybrid HSE06 each relaxed all the atoms, at a fixed lattice. The learned potential PET-MAD proposed the forms. Each defect is in its lowest held charge, and a group such as OH is whole unless a note says otherwise. A layer's band edges are calculated apart, in the same functional on a k-mesh, and lined up by the potential at its inner atoms. They are the bulk material's, and lack a thin layer's confinement, though a monolayer's are those of the lone sheet. A crystal's have r²SCAN's shift from spin–orbit coupling, which nothing else has, and a glass's lie in the tails of its bands. Against 10 measured activation energies of H₂'s reaction with dangling bonds and of the H's loss, with zero-point terms, HSE06 was 0.35 eV off on average (16% of their size). That missed our marks, but beat predicting no change between like cases. The others' mean misses were: HISS 0.36 eV (17%), r²SCAN 0.39 eV (18%). At the Si and Ge of a channel, its barriers counted from H₂ in the gas were on average 0.33 eV too low (21%), and its energies to free an H atom 0.48 eV too high (18%). Some of the measured barriers count from H₂ dissolved in the oxide, which could move that first error by 0.1 eV (6%) either way. Those are all in Si, SiGe, SiC or SiO₂, and no other material's, passivant's or step's energy was checked. r²SCAN's anharmonic X–H stretches were on average 2.6% from 12 measured ones, some of them on free surfaces. That failed our check, as it did no better between like cases than predicting no change. Against 10 measured levels of dangling bonds at Si and SiC under SiO₂, HSE06 was 0.58 eV off on average (28% of the gap). That failed our check, as it did no better between like cases than predicting no change. On Si its +1/0 levels were on average 0.31 eV too low (28%), and its 0/−1 levels 0.13 eV too high (12%). On SiC those of a C adatom over a second-layer C, which may not be the measured centre, were 2.01 eV too high (62%). On the hollow site, which was tried afterwards, its +1/0 level was 0.43 eV too low (13%), and its 0/−1 level 0.92 eV too high (28%). Against 46 measured levels of main-group defects in bulk crystals, placed in the middle of such stacks' channels, HSE06 gave a value for 43, and was 0.13 eV off on average (7% of the gap). That missed our marks, but beat predicting no change between like cases. Against 24 measured levels of transition metals placed likewise, HSE06 was 0.18 eV off on average (13% of the gap). That passed our check. Against 9 measured levels in insulators, which are less surely assigned, HSE06 gave a value for 7, and was 0.54 eV off on average (8% of the insulator's calculated gap), mostly too low. That missed our marks, but beat predicting no change between like cases. Against 36 measured valence offsets at insulators, HSE06 was 0.73 eV off on average (36% of their size), mostly too low. That missed our marks, but beat predicting no change between like cases. HSE06's isotropic hyperfine couplings were a median of 22% from 9 measured ones. That missed our marks, but beat predicting no change between like cases. For Si₃N₄ on the polar faces of GaN, the HSE06 barrier for holes from amorphous Si₃N₄ into GaN, at its (0001) face, is 0.10 eV (23%) over the median of 4 laboratories' measurements, which span 1.6 eV. For Si₃N₄ on the polar faces of GaN, the HSE06 barrier for holes from GaN into amorphous Si₃N₄, at its (000-1) face, is 0.51 eV (11% of the latter layer's calculated gap) under the median of 2 laboratories' measurements. At the nitride's K centre (a dangling bond on Si with three N behind it), HSE06 had the neutral's spin on that Si, as measured, at 6 of 6 sites, and the measured negative U at 2 of 6 sites (with no value at 1). The mean of its two levels was 1.22 eV too low (27% of the gap). This is no independent check. "], "members": [{"member": "Br", "note": "At mid-gap HSE06 has the charge +1 when bare, and 0 with the passivant. The stack was built round an H atom at this site, so a larger passivant may have less room than one that was there as the insulator grew. In HSE06 the passivant isn't only a cap, as it also bonds to other atoms: in charge +1 and 0, Si201. Such a charge's energies aren't those of one bond. Bare: In HSE06's charge −1 every held start rebonded, so that the defect left the site at which it was made, or spread into the glass. A level to a charge that stayed includes that rearrangement, which needn't be undone when the carrier returns. ", "HSE06": 0.14, "HISS": -0.07, "r²SCAN": -0.23}, {"member": "CH₃", "note": "At mid-gap HSE06 has the charge +1 when bare, and 0 with the passivant. The stack was built round an H atom at this site, so a larger passivant may have less room than one that was there as the insulator grew. Bare: In HSE06's charge −1 every held start rebonded, so that the defect left the site at which it was made, or spread into the glass. A level to a charge that stayed includes that rearrangement, which needn't be undone when the carrier returns. ", "HSE06": 0.65, "HISS": 0.39, "r²SCAN": 0.38}, {"member": "F", "note": "At mid-gap HSE06 has the charge +1 when bare, and 0 with the passivant. The stack was built round an H atom at this site, so a larger passivant may have less room than one that was there as the insulator grew. In HSE06 the passivant isn't only a cap, as it also bonds to other atoms: in charge +2, +1 and 0, Si201. Such a charge's energies aren't those of one bond. Bare: In HSE06's charge −1 every held start rebonded, so that the defect left the site at which it was made, or spread into the glass. A level to a charge that stayed includes that rearrangement, which needn't be undone when the carrier returns. ", "HSE06": -4.3, "HISS": -4.57, "r²SCAN": -4.69}, {"member": "Ge in place of the Ga", "note": "At mid-gap HSE06 has the charge +1 when bare, and 0 with the passivant. Bare: In HSE06's charge −1 every held start rebonded, so that the defect left the site at which it was made, or spread into the glass. A level to a charge that stayed includes that rearrangement, which needn't be undone when the carrier returns.", "HSE06": 1.03, "HISS": 1.22, "r²SCAN": 0.8}, {"member": "H", "note": "At mid-gap HSE06 has the charge +1 when bare, and 0 with the passivant. At the valence edge the capped site is only metastable, as HSE06 puts it 2.88 eV over the bare defect and a separate proton. The energies given are the capped site's, and no form with the H as a proton beside the bare defect is counted. Bare: In HSE06's charge −1 every held start rebonded, so that the defect left the site at which it was made, or spread into the glass. A level to a charge that stayed includes that rearrangement, which needn't be undone when the carrier returns.", "HSE06": -0.17, "HISS": -0.22, "r²SCAN": -0.42}, {"member": "Mg in place of the Ga", "note": "At mid-gap HSE06 has the charge +1 when bare, and 0 with the passivant. Bare: In HSE06's charge −1 every held start rebonded, so that the defect left the site at which it was made, or spread into the glass. A level to a charge that stayed includes that rearrangement, which needn't be undone when the carrier returns. With the passivant: In HSE06's charge −2 every held start rebonded, so that the defect left the site at which it was made, or spread into the glass. A level to a charge that stayed includes that rearrangement, which needn't be undone when the carrier returns.", "HSE06": -0.54, "HISS": -0.68, "r²SCAN": -0.81}, {"member": "NH₂", "note": "At mid-gap HSE06 has the charge +1 when bare, and 0 with the passivant. The stack was built round an H atom at this site, so a larger passivant may have less room than one that was there as the insulator grew. In HSE06 the passivant isn't only a cap, as it also bonds to other atoms: in charge 0, Si201. Such a charge's energies aren't those of one bond. Bare: In HSE06's charge −1 every held start rebonded, so that the defect left the site at which it was made, or spread into the glass. A level to a charge that stayed includes that rearrangement, which needn't be undone when the carrier returns.", "HSE06": -2.01, "HISS": -2.28, "r²SCAN": -2.32}, {"member": "O", "note": "At mid-gap HSE06 has the charge +1 when bare, and −1 with the passivant. The stack was built round an H atom at this site, so a larger passivant may have less room than one that was there as the insulator grew. In HSE06 the passivant isn't only a cap, as it also bonds to other atoms: in charge −1, Si201. Such a charge's energies aren't those of one bond. Bare: In HSE06's charge −1 every held start rebonded, so that the defect left the site at which it was made, or spread into the glass. A level to a charge that stayed includes that rearrangement, which needn't be undone when the carrier returns.", "HSE06": -2.68, "HISS": -3.0, "r²SCAN": -3.27}, {"member": "OH", "note": "At mid-gap HSE06 has the charge +1 when bare, and 0 with the passivant. The stack was built round an H atom at this site, so a larger passivant may have less room than one that was there as the insulator grew. In HSE06 the passivant isn't only a cap, as it also bonds to other atoms: in charge 0, Si201. Such a charge's energies aren't those of one bond. Bare: In HSE06's charge −1 every held start rebonded, so that the defect left the site at which it was made, or spread into the glass. A level to a charge that stayed includes that rearrangement, which needn't be undone when the carrier returns.", "HSE06": -3.91, "HISS": -4.19, "r²SCAN": -4.25}, {"member": "S", "note": "At mid-gap HSE06 has the charge +1 when bare, and +1 with the passivant. The stack was built round an H atom at this site, so a larger passivant may have less room than one that was there as the insulator grew. In HSE06 the passivant isn't only a cap, as it also bonds to other atoms: in charge +3, Si201, N261 and N291; in charge +2 and +1, Si201 and N291; in charge 0 and −1, Si201. Such a charge's energies aren't those of one bond. Bare: In HSE06's charge −1 every held start rebonded, so that the defect left the site at which it was made, or spread into the glass. A level to a charge that stayed includes that rearrangement, which needn't be undone when the carrier returns. With the passivant: In charge +2 the atoms ended in different forms in HSE06 and r²SCAN, so part of their difference is one of structure. With the passivant: In HSE06's charge +2 and +1 the defect's rebonding has left Si194 short of a bond, about 5 Å away and 4.1 Å into the amorphous Si₃N₄ from interface 1, the Ga face, (0001), of GaN under Si₃N₄. A carrier on such an atom counts as staying at the defect, but the place given and the model of the images don't follow it there. ", "HSE06": 0.72, "HISS": 0.6, "r²SCAN": 0.62}, {"member": "SH", "note": "At mid-gap HSE06 has the charge +1 when bare, and 0 with the passivant. The stack was built round an H atom at this site, so a larger passivant may have less room than one that was there as the insulator grew. In HSE06 the passivant isn't only a cap, as it also bonds to other atoms: in charge +1 and 0, Si201. Such a charge's energies aren't those of one bond. Bare: In HSE06's charge −1 every held start rebonded, so that the defect left the site at which it was made, or spread into the glass. A level to a charge that stayed includes that rearrangement, which needn't be undone when the carrier returns. With the passivant: In r²SCAN charge 0 lies 0.28 eV lower, by its relaxation alone, once the defect has moved to a site nearby, which isn't counted here. With the passivant: In HSE06's charge +1 and 0 one of the stack's own H atoms has left its bond (N153–H154), which makes another defect. Its energy and levels include that reaction. ", "HSE06": -0.06, "HISS": -0.25, "r²SCAN": -0.31}, {"member": "Si in place of the Ga", "note": "At mid-gap HSE06 has the charge +1 when bare, and +2 with the passivant. Bare: In HSE06's charge −1 every held start rebonded, so that the defect left the site at which it was made, or spread into the glass. A level to a charge that stayed includes that rearrangement, which needn't be undone when the carrier returns. With the passivant: In HSE06's charge +2 every held start rebonded, so that the defect left the site at which it was made, or spread into the glass. A level to a charge that stayed includes that rearrangement, which needn't be undone when the carrier returns. With the passivant: In r²SCAN charge +2 lies 0.12 eV lower, by its relaxation alone, once the defect has moved to a site nearby, which r²SCAN's values leave out and the other functionals' include. So its levels and U with that charge don't compare with theirs.", "HSE06": -0.55, "HISS": -0.5, "r²SCAN": -0.27}, {"member": "Zn in place of the Ga", "note": "At mid-gap HSE06 has the charge +1 when bare, and 0 with the passivant. Bare: In HSE06's charge −1 every held start rebonded, so that the defect left the site at which it was made, or spread into the glass. A level to a charge that stayed includes that rearrangement, which needn't be undone when the carrier returns.", "HSE06": 0.6, "HISS": 0.56, "r²SCAN": 0.46}], "agreement": {"margin": 0.05, "all methods": {"on_each_member's_sign": {"agree": 12, "disagree": 1}, "on_each_pair's_order": {"agree": 71, "disagree": 1, "too_close_to_tell": 6}}, "HISS against HSE06": {"on_each_member's_sign": {"agree": 12, "disagree": 1}, "on_each_pair's_order": {"agree": 74, "disagree": 0, "too_close_to_tell": 4}, "mean_difference": -0.147, "mean_absolute_difference_as_percent_of_the_mean_size": 13.8, "mean_absolute_difference_in_changes_between_members_as_percent_of_their_mean_size": 8.5}, "r²SCAN against HSE06": {"on_each_member's_sign": {"agree": 12, "disagree": 1}, "on_each_pair's_order": {"agree": 73, "disagree": 1, "too_close_to_tell": 4}, "mean_difference": -0.248, "mean_absolute_difference_as_percent_of_the_mean_size": 21.8, "mean_absolute_difference_in_changes_between_members_as_percent_of_their_mean_size": 10.3}}}, {"quantity": "the level +2/+1 with the passivant, in eV over the valence edge of GaN", "methods_and_checks": ["Plane-wave PAW DFT, with waves that fade out about a cutoff of 510 eV and end at 561, the one k-point (¼, ¼, ¼) and 0.01 eV of Gaussian smearing. The meta-GGA r²SCAN and the screened hybrid HSE06 each relaxed all the atoms, at a fixed lattice. The learned potential PET-MAD proposed the forms. Each defect is in its lowest held charge, and a group such as OH is whole unless a note says otherwise. A layer's band edges are calculated apart, in the same functional on a k-mesh, and lined up by the potential at its inner atoms. They are the bulk material's, and lack a thin layer's confinement, though a monolayer's are those of the lone sheet. A crystal's have r²SCAN's shift from spin–orbit coupling, which nothing else has, and a glass's lie in the tails of its bands. Against 10 measured activation energies of H₂'s reaction with dangling bonds and of the H's loss, with zero-point terms, HSE06 was 0.35 eV off on average (16% of their size). That missed our marks, but beat predicting no change between like cases. The others' mean misses were: HISS 0.36 eV (17%), r²SCAN 0.39 eV (18%). At the Si and Ge of a channel, its barriers counted from H₂ in the gas were on average 0.33 eV too low (21%), and its energies to free an H atom 0.48 eV too high (18%). Some of the measured barriers count from H₂ dissolved in the oxide, which could move that first error by 0.1 eV (6%) either way. Those are all in Si, SiGe, SiC or SiO₂, and no other material's, passivant's or step's energy was checked. r²SCAN's anharmonic X–H stretches were on average 2.6% from 12 measured ones, some of them on free surfaces. That failed our check, as it did no better between like cases than predicting no change. Against 10 measured levels of dangling bonds at Si and SiC under SiO₂, HSE06 was 0.58 eV off on average (28% of the gap). That failed our check, as it did no better between like cases than predicting no change. On Si its +1/0 levels were on average 0.31 eV too low (28%), and its 0/−1 levels 0.13 eV too high (12%). On SiC those of a C adatom over a second-layer C, which may not be the measured centre, were 2.01 eV too high (62%). On the hollow site, which was tried afterwards, its +1/0 level was 0.43 eV too low (13%), and its 0/−1 level 0.92 eV too high (28%). Against 46 measured levels of main-group defects in bulk crystals, placed in the middle of such stacks' channels, HSE06 gave a value for 43, and was 0.13 eV off on average (7% of the gap). That missed our marks, but beat predicting no change between like cases. Against 24 measured levels of transition metals placed likewise, HSE06 was 0.18 eV off on average (13% of the gap). That passed our check. Against 9 measured levels in insulators, which are less surely assigned, HSE06 gave a value for 7, and was 0.54 eV off on average (8% of the insulator's calculated gap), mostly too low. That missed our marks, but beat predicting no change between like cases. Against 36 measured valence offsets at insulators, HSE06 was 0.73 eV off on average (36% of their size), mostly too low. That missed our marks, but beat predicting no change between like cases. HSE06's isotropic hyperfine couplings were a median of 22% from 9 measured ones. That missed our marks, but beat predicting no change between like cases. For Si₃N₄ on the polar faces of GaN, the HSE06 barrier for holes from amorphous Si₃N₄ into GaN, at its (0001) face, is 0.10 eV (23%) over the median of 4 laboratories' measurements, which span 1.6 eV. For Si₃N₄ on the polar faces of GaN, the HSE06 barrier for holes from GaN into amorphous Si₃N₄, at its (000-1) face, is 0.51 eV (11% of the latter layer's calculated gap) under the median of 2 laboratories' measurements. At the nitride's K centre (a dangling bond on Si with three N behind it), HSE06 had the neutral's spin on that Si, as measured, at 6 of 6 sites, and the measured negative U at 2 of 6 sites (with no value at 1). The mean of its two levels was 1.22 eV too low (27% of the gap). This is no independent check. "], "members": [{"member": "Ge in place of the Ga", "note": "Bare: In HSE06's charge −1 every held start rebonded, so that the defect left the site at which it was made, or spread into the glass. A level to a charge that stayed includes that rearrangement, which needn't be undone when the carrier returns.", "HSE06": 1.11, "HISS": 1.49, "TASK": 0.57, "r²SCAN": 0.45}, {"member": "S", "note": "The stack was built round an H atom at this site, so a larger passivant may have less room than one that was there as the insulator grew. In HSE06 the passivant isn't only a cap, as it also bonds to other atoms: in charge +3, Si201, N261 and N291; in charge +2 and +1, Si201 and N291; in charge 0 and −1, Si201. Such a charge's energies aren't those of one bond. Bare: In HSE06's charge −1 every held start rebonded, so that the defect left the site at which it was made, or spread into the glass. A level to a charge that stayed includes that rearrangement, which needn't be undone when the carrier returns. With the passivant: In charge +2 the atoms ended in different forms in HSE06 and r²SCAN, so part of their difference is one of structure. With the passivant: In HSE06's charge +2 and +1 the defect's rebonding has left Si194 short of a bond, about 5 Å away and 4.1 Å into the amorphous Si₃N₄ from interface 1, the Ga face, (0001), of GaN under Si₃N₄. A carrier on such an atom counts as staying at the defect, but the place given and the model of the images don't follow it there. ", "HSE06": 0.71, "HISS": 0.97, "TASK": 0.29, "r²SCAN": 0.36}, {"member": "Si in place of the Ga", "note": "Bare: In HSE06's charge −1 every held start rebonded, so that the defect left the site at which it was made, or spread into the glass. A level to a charge that stayed includes that rearrangement, which needn't be undone when the carrier returns. With the passivant: In HSE06's charge +2 every held start rebonded, so that the defect left the site at which it was made, or spread into the glass. A level to a charge that stayed includes that rearrangement, which needn't be undone when the carrier returns. With the passivant: In r²SCAN charge +2 lies 0.12 eV lower, by its relaxation alone, once the defect has moved to a site nearby, which r²SCAN's values leave out and the other functionals' include. So its levels and U with that charge don't compare with theirs.", "HSE06": 1.99, "HISS": 2.42, "TASK": 1.53, "r²SCAN": 1.13}], "agreement": {"margin": 0.05, "HISS against HSE06": {"on_each_member's_sign": {"agree": 3, "disagree": 0}, "on_each_pair's_order": {"agree": 3, "disagree": 0}, "mean_difference": 0.357, "mean_absolute_difference_as_percent_of_the_mean_size": 28.1, "mean_absolute_difference_in_changes_between_members_as_percent_of_their_mean_size": 13.3}, "TASK against HSE06": {"on_each_member's_sign": {"agree": 3, "disagree": 0}, "on_each_pair's_order": {"agree": 3, "disagree": 0}, "mean_difference": -0.473, "mean_absolute_difference_as_percent_of_the_mean_size": 37.3, "mean_absolute_difference_in_changes_between_members_as_percent_of_their_mean_size": 9.4}, "r²SCAN against HSE06": {"on_each_member's_sign": {"agree": 3, "disagree": 0}, "on_each_pair's_order": {"agree": 3, "disagree": 0}, "mean_difference": -0.623, "mean_absolute_difference_as_percent_of_the_mean_size": 49.1, "mean_absolute_difference_in_changes_between_members_as_percent_of_their_mean_size": 39.8}}}, {"quantity": "the level +1/0 with the passivant, in eV over the valence edge of GaN", "methods_and_checks": ["Plane-wave PAW DFT, with waves that fade out about a cutoff of 510 eV and end at 561, the one k-point (¼, ¼, ¼) and 0.01 eV of Gaussian smearing. The meta-GGA r²SCAN and the screened hybrid HSE06 each relaxed all the atoms, at a fixed lattice. The learned potential PET-MAD proposed the forms. Each defect is in its lowest held charge, and a group such as OH is whole unless a note says otherwise. A layer's band edges are calculated apart, in the same functional on a k-mesh, and lined up by the potential at its inner atoms. They are the bulk material's, and lack a thin layer's confinement, though a monolayer's are those of the lone sheet. A crystal's have r²SCAN's shift from spin–orbit coupling, which nothing else has, and a glass's lie in the tails of its bands. Against 10 measured activation energies of H₂'s reaction with dangling bonds and of the H's loss, with zero-point terms, HSE06 was 0.35 eV off on average (16% of their size). That missed our marks, but beat predicting no change between like cases. The others' mean misses were: HISS 0.36 eV (17%), r²SCAN 0.39 eV (18%). At the Si and Ge of a channel, its barriers counted from H₂ in the gas were on average 0.33 eV too low (21%), and its energies to free an H atom 0.48 eV too high (18%). Some of the measured barriers count from H₂ dissolved in the oxide, which could move that first error by 0.1 eV (6%) either way. Those are all in Si, SiGe, SiC or SiO₂, and no other material's, passivant's or step's energy was checked. r²SCAN's anharmonic X–H stretches were on average 2.6% from 12 measured ones, some of them on free surfaces. That failed our check, as it did no better between like cases than predicting no change. Against 10 measured levels of dangling bonds at Si and SiC under SiO₂, HSE06 was 0.58 eV off on average (28% of the gap). That failed our check, as it did no better between like cases than predicting no change. On Si its +1/0 levels were on average 0.31 eV too low (28%), and its 0/−1 levels 0.13 eV too high (12%). On SiC those of a C adatom over a second-layer C, which may not be the measured centre, were 2.01 eV too high (62%). On the hollow site, which was tried afterwards, its +1/0 level was 0.43 eV too low (13%), and its 0/−1 level 0.92 eV too high (28%). Against 46 measured levels of main-group defects in bulk crystals, placed in the middle of such stacks' channels, HSE06 gave a value for 43, and was 0.13 eV off on average (7% of the gap). That missed our marks, but beat predicting no change between like cases. Against 24 measured levels of transition metals placed likewise, HSE06 was 0.18 eV off on average (13% of the gap). That passed our check. Against 9 measured levels in insulators, which are less surely assigned, HSE06 gave a value for 7, and was 0.54 eV off on average (8% of the insulator's calculated gap), mostly too low. That missed our marks, but beat predicting no change between like cases. Against 36 measured valence offsets at insulators, HSE06 was 0.73 eV off on average (36% of their size), mostly too low. That missed our marks, but beat predicting no change between like cases. HSE06's isotropic hyperfine couplings were a median of 22% from 9 measured ones. That missed our marks, but beat predicting no change between like cases. For Si₃N₄ on the polar faces of GaN, the HSE06 barrier for holes from amorphous Si₃N₄ into GaN, at its (0001) face, is 0.10 eV (23%) over the median of 4 laboratories' measurements, which span 1.6 eV. For Si₃N₄ on the polar faces of GaN, the HSE06 barrier for holes from GaN into amorphous Si₃N₄, at its (000-1) face, is 0.51 eV (11% of the latter layer's calculated gap) under the median of 2 laboratories' measurements. At the nitride's K centre (a dangling bond on Si with three N behind it), HSE06 had the neutral's spin on that Si, as measured, at 6 of 6 sites, and the measured negative U at 2 of 6 sites (with no value at 1). The mean of its two levels was 1.22 eV too low (27% of the gap). This is no independent check. "], "members": [{"member": "Ge in place of the Ga", "note": "Bare: In HSE06's charge −1 every held start rebonded, so that the defect left the site at which it was made, or spread into the glass. A level to a charge that stayed includes that rearrangement, which needn't be undone when the carrier returns.", "HSE06": 1.5, "HISS": 1.97, "TASK": 1.03, "r²SCAN": 0.93}, {"member": "S", "note": "In HSE06 these two charges are never the lowest together. The stack was built round an H atom at this site, so a larger passivant may have less room than one that was there as the insulator grew. In HSE06 the passivant isn't only a cap, as it also bonds to other atoms: in charge +3, Si201, N261 and N291; in charge +2 and +1, Si201 and N291; in charge 0 and −1, Si201. Such a charge's energies aren't those of one bond. Bare: In HSE06's charge −1 every held start rebonded, so that the defect left the site at which it was made, or spread into the glass. A level to a charge that stayed includes that rearrangement, which needn't be undone when the carrier returns. With the passivant: In charge +2 the atoms ended in different forms in HSE06 and r²SCAN, so part of their difference is one of structure. With the passivant: In HSE06's charge +2 and +1 the defect's rebonding has left Si194 short of a bond, about 5 Å away and 4.1 Å into the amorphous Si₃N₄ from interface 1, the Ga face, (0001), of GaN under Si₃N₄. A carrier on such an atom counts as staying at the defect, but the place given and the model of the images don't follow it there. ", "HSE06": 2.02, "HISS": 2.49, "TASK": 1.36, "r²SCAN": 1.29}, {"member": "Si in place of the Ga", "note": "Bare: In HSE06's charge −1 every held start rebonded, so that the defect left the site at which it was made, or spread into the glass. A level to a charge that stayed includes that rearrangement, which needn't be undone when the carrier returns. With the passivant: In HSE06's charge +2 every held start rebonded, so that the defect left the site at which it was made, or spread into the glass. A level to a charge that stayed includes that rearrangement, which needn't be undone when the carrier returns. With the passivant: In r²SCAN charge +2 lies 0.12 eV lower, by its relaxation alone, once the defect has moved to a site nearby, which r²SCAN's values leave out and the other functionals' include. So its levels and U with that charge don't compare with theirs.", "HSE06": 2.31, "HISS": 2.92, "TASK": 1.99, "r²SCAN": 1.74}], "agreement": {"margin": 0.05, "HISS against HSE06": {"on_each_member's_sign": {"agree": 3, "disagree": 0}, "on_each_pair's_order": {"agree": 3, "disagree": 0}, "mean_difference": 0.517, "mean_absolute_difference_as_percent_of_the_mean_size": 26.6, "mean_absolute_difference_in_changes_between_members_as_percent_of_their_mean_size": 17.3}, "TASK against HSE06": {"on_each_member's_sign": {"agree": 3, "disagree": 0}, "on_each_pair's_order": {"agree": 3, "disagree": 0}, "mean_difference": -0.483, "mean_absolute_difference_as_percent_of_the_mean_size": 24.9, "mean_absolute_difference_in_changes_between_members_as_percent_of_their_mean_size": 42.0}, "r²SCAN against HSE06": {"on_each_member's_sign": {"agree": 3, "disagree": 0}, "on_each_pair's_order": {"agree": 3, "disagree": 0}, "mean_difference": -0.623, "mean_absolute_difference_as_percent_of_the_mean_size": 32.1, "mean_absolute_difference_in_changes_between_members_as_percent_of_their_mean_size": 19.8}}}, {"quantity": "the level 0/−1 with the passivant, in eV over the valence edge of GaN", "methods_and_checks": ["Plane-wave PAW DFT, with waves that fade out about a cutoff of 510 eV and end at 561, the one k-point (¼, ¼, ¼) and 0.01 eV of Gaussian smearing. The meta-GGA r²SCAN and the screened hybrid HSE06 each relaxed all the atoms, at a fixed lattice. The learned potential PET-MAD proposed the forms. Each defect is in its lowest held charge, and a group such as OH is whole unless a note says otherwise. A layer's band edges are calculated apart, in the same functional on a k-mesh, and lined up by the potential at its inner atoms. They are the bulk material's, and lack a thin layer's confinement, though a monolayer's are those of the lone sheet. A crystal's have r²SCAN's shift from spin–orbit coupling, which nothing else has, and a glass's lie in the tails of its bands. Against 10 measured activation energies of H₂'s reaction with dangling bonds and of the H's loss, with zero-point terms, HSE06 was 0.35 eV off on average (16% of their size). That missed our marks, but beat predicting no change between like cases. The others' mean misses were: HISS 0.36 eV (17%), r²SCAN 0.39 eV (18%). At the Si and Ge of a channel, its barriers counted from H₂ in the gas were on average 0.33 eV too low (21%), and its energies to free an H atom 0.48 eV too high (18%). Some of the measured barriers count from H₂ dissolved in the oxide, which could move that first error by 0.1 eV (6%) either way. Those are all in Si, SiGe, SiC or SiO₂, and no other material's, passivant's or step's energy was checked. r²SCAN's anharmonic X–H stretches were on average 2.6% from 12 measured ones, some of them on free surfaces. That failed our check, as it did no better between like cases than predicting no change. Against 10 measured levels of dangling bonds at Si and SiC under SiO₂, HSE06 was 0.58 eV off on average (28% of the gap). That failed our check, as it did no better between like cases than predicting no change. On Si its +1/0 levels were on average 0.31 eV too low (28%), and its 0/−1 levels 0.13 eV too high (12%). On SiC those of a C adatom over a second-layer C, which may not be the measured centre, were 2.01 eV too high (62%). On the hollow site, which was tried afterwards, its +1/0 level was 0.43 eV too low (13%), and its 0/−1 level 0.92 eV too high (28%). Against 46 measured levels of main-group defects in bulk crystals, placed in the middle of such stacks' channels, HSE06 gave a value for 43, and was 0.13 eV off on average (7% of the gap). That missed our marks, but beat predicting no change between like cases. Against 24 measured levels of transition metals placed likewise, HSE06 was 0.18 eV off on average (13% of the gap). That passed our check. Against 9 measured levels in insulators, which are less surely assigned, HSE06 gave a value for 7, and was 0.54 eV off on average (8% of the insulator's calculated gap), mostly too low. That missed our marks, but beat predicting no change between like cases. Against 36 measured valence offsets at insulators, HSE06 was 0.73 eV off on average (36% of their size), mostly too low. That missed our marks, but beat predicting no change between like cases. HSE06's isotropic hyperfine couplings were a median of 22% from 9 measured ones. That missed our marks, but beat predicting no change between like cases. For Si₃N₄ on the polar faces of GaN, the HSE06 barrier for holes from amorphous Si₃N₄ into GaN, at its (0001) face, is 0.10 eV (23%) over the median of 4 laboratories' measurements, which span 1.6 eV. For Si₃N₄ on the polar faces of GaN, the HSE06 barrier for holes from GaN into amorphous Si₃N₄, at its (000-1) face, is 0.51 eV (11% of the latter layer's calculated gap) under the median of 2 laboratories' measurements. At the nitride's K centre (a dangling bond on Si with three N behind it), HSE06 had the neutral's spin on that Si, as measured, at 6 of 6 sites, and the measured negative U at 2 of 6 sites (with no value at 1). The mean of its two levels was 1.22 eV too low (27% of the gap). This is no independent check. "], "members": [{"member": "Mg in place of the Ga", "note": "In HSE06 these two charges are never the lowest together. Bare: In HSE06's charge −1 every held start rebonded, so that the defect left the site at which it was made, or spread into the glass. A level to a charge that stayed includes that rearrangement, which needn't be undone when the carrier returns. With the passivant: In HSE06's charge −2 every held start rebonded, so that the defect left the site at which it was made, or spread into the glass. A level to a charge that stayed includes that rearrangement, which needn't be undone when the carrier returns.", "HSE06": 3.47, "HISS": 4.02, "TASK": 3.1, "r²SCAN": 2.76}, {"member": "S", "note": "In HSE06 these two charges are never the lowest together. The stack was built round an H atom at this site, so a larger passivant may have less room than one that was there as the insulator grew. In HSE06 the passivant isn't only a cap, as it also bonds to other atoms: in charge +3, Si201, N261 and N291; in charge +2 and +1, Si201 and N291; in charge 0 and −1, Si201. Such a charge's energies aren't those of one bond. Bare: In HSE06's charge −1 every held start rebonded, so that the defect left the site at which it was made, or spread into the glass. A level to a charge that stayed includes that rearrangement, which needn't be undone when the carrier returns. With the passivant: In charge +2 the atoms ended in different forms in HSE06 and r²SCAN, so part of their difference is one of structure. With the passivant: In HSE06's charge +2 and +1 the defect's rebonding has left Si194 short of a bond, about 5 Å away and 4.1 Å into the amorphous Si₃N₄ from interface 1, the Ga face, (0001), of GaN under Si₃N₄. A carrier on such an atom counts as staying at the defect, but the place given and the model of the images don't follow it there. ", "HSE06": 1.55, "HISS": 1.89, "TASK": 1.0, "r²SCAN": 1.1}], "agreement": {"margin": 0.05, "HISS against HSE06": {"on_each_member's_sign": {"agree": 2, "disagree": 0}, "on_each_pair's_order": {"agree": 1, "disagree": 0}, "mean_difference": 0.445, "mean_absolute_difference_as_percent_of_the_mean_size": 17.7, "mean_absolute_difference_in_changes_between_members_as_percent_of_their_mean_size": 10.9}, "TASK against HSE06": {"on_each_member's_sign": {"agree": 2, "disagree": 0}, "on_each_pair's_order": {"agree": 1, "disagree": 0}, "mean_difference": -0.46, "mean_absolute_difference_as_percent_of_the_mean_size": 18.3, "mean_absolute_difference_in_changes_between_members_as_percent_of_their_mean_size": 9.4}, "r²SCAN against HSE06": {"on_each_member's_sign": {"agree": 2, "disagree": 0}, "on_each_pair's_order": {"agree": 1, "disagree": 0}, "mean_difference": -0.58, "mean_absolute_difference_as_percent_of_the_mean_size": 23.1, "mean_absolute_difference_in_changes_between_members_as_percent_of_their_mean_size": 13.5}}}]}